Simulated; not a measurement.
{"material": "amorphous Sb₂₉Ge₂₁In₁₀Se₄₀", "family": "infrared chalcogenide glasses", "design": {"base": "Se", "second": "Ge", "second_percent": 21, "third": "In", "third_percent": 10, "fourth": "Sb", "fourth_percent": 29}, "nominal_atomic_percent": {"Ge": 21.0, "In": 10.0, "Sb": 29.0, "Se": 40.0}, "method": "One cell of this glass, which learned potentials quenched from the melt and DFT then relaxed. One cell's values scatter about the glass's. The melts were cooled under a load, which was chosen to bring six trial glasses near their measured densities. So fast a quench leaves more disorder than a real glass has, and the composition may really crystallise or unmix. VASP then calculated the cells in r²SCAN+rVV10 at one k-point, without spin. A cell counts as relaxed if no force is over 0.15 eV/Å. A learned potential proposes how the ions follow a strain or a field, and directions in which it slides are pinned. That can leave one cell's modulus a fifth too high. The moduli are Voigt's averages, an upper bound. Neighbours are counted within 0.4 Å of the sum of their covalent radii but not across four-membered rings, and their means are over the atoms. The mean bond length averages each kind of bond's median. The formation energy is from the elements' crystals and molecules, whose runs had their own cutoff and k-meshes, with no correction. The electrons' responses are plain r²SCAN's. The spectrum is of independent electrons on a finer mesh, with the empty bands raised by HSE06's shift. Tauc's line is fitted where α is 100,000 to 400,000 per cm. The index is at 1550 nm, from that spectrum alone. The index leaves out the defects' absorption, below the Tauc gap or under 0.25 eV in r²SCAN. A nearly gapless cell's index can be a fifth from the others'.", "check_against_measurements": {"summary": "Against measurements on chalcogenide films and glasses, this method's mean error, and its root-mean-square error in a change, were: density 3% low and 4% (32 cases, and 1 with no value); Young's modulus 14% low and 20% (32 cases); index 7% high and 11% (18 cases); dielectric constant κ 4% high and 24% (8 cases, and 2 with no value); Tauc gap 22% low and 29% (27 cases). Over amorphous materials of all sorts, they were 1% high and 2% for 50 bond lengths, and 1% high and 13% for 53 coordination numbers. Between like materials the Tauc gap did no better than predicting no change. There were too few cases to judge dielectric constant κ. No formation energy or thermal conductivity was compared.", "properties": {"density": {"bar": "met", "least_change_taken_as_resolved": "10%"}, "Young's modulus": {"bar": "missed, with an error in a change of 20%, against a bar of 13% and 44% for predicting no change", "least_change_taken_as_resolved": "22%"}, "refractive index": {"bar": "missed, with an error in a change of 11%, against a bar of 3.5% and 22% for predicting no change", "least_change_taken_as_resolved": "13%"}, "mean bond length": {"bar": "missed, with an error in a change of 2.7% among films, against a bar of 2% and 22% for predicting no change", "least_change_taken_as_resolved": "4%"}, "mean coordination number": {"bar": "missed, with an error in a change of 13% (15% among films), against a bar of 10% and 69% for predicting no change", "least_change_taken_as_resolved": "17%"}}, "failed": {"Tauc gap, between like materials": "an error in a change of 29%, against a bar of 9% and 24% for predicting no change"}}, "atoms_in_the_cell": {"Ge": 21, "In": 10, "Sb": 30, "Se": 41}, "density_g_per_cm3": 5.515, "youngs_modulus_gpa": 31.055, "mean_coordination": 3.235, "mean_bond_length_angstrom": 2.681, "formation_energy_ev_per_atom": -0.149, "refractive_index": 4.379, "tauc_gap_ev": 0.44, "bulk_modulus_gpa": 25.693, "shear_modulus_gpa": 11.958, "hse06_gap_between_levels_at_gamma_ev": 0.358, "failures": ["It gave no response to a field. Its gap in r²SCAN is under 0.25 eV, which is too narrow for a finite field."], "structure_from_the_learned_potential": {"cubic_cell_side_angstrom": 14.184, "positions_angstrom": {"Ge": [[11.548, 5.363, 10.307], [11.178, 12.758, 4.461], [1.916, 7.286, 8.408], [10.455, 1.942, 10.524], [3.556, 5.068, 13.48], [4.83, 1.883, 0.143], [9.895, 7.42, 2.602], [8.67, 2.431, 13.39], [2.668, 5.203, 7.334], [3.735, 0.499, 9.82], [6.536, 2.863, 3.231], [3.628, 11.423, 1.74], [6.325, 2.891, 12.593], [2.77, 13.676, 2.641], [3.283, 8.566, 0.434], [0.544, 4.623, 4.387], [0.645, 8.188, 5.317], [1.53, 11.966, 8.199], [7.386, 4.9, 1.911], [11.306, 1.522, 2.318], [12.297, 8.474, 2.974]], "In": [[12.165, 7.148, 5.763], [12.587, 13.908, 7.831], [10.393, 2.547, 4.887], [1.175, 2.134, 13.44], [13.804, 13.008, 4.231], [11.797, 0.237, 14.142], [10.878, 9.291, 13.843], [14.033, 10.747, 1.133], [6.759, 8.537, 1.016], [11.815, 5.275, 0.575]], "Sb": [[4.218, 5.923, 5.239], [13.883, 7.633, 11.595], [2.051, 0.978, 6.312], [1.28, 2.428, 3.071], [8.392, 9.45, 3.853], [5.129, 10.598, 8.861], [4.191, 3.102, 4.562], [8.16, 4.72, 8.747], [8.498, 8.372, 8.075], [6.601, 8.481, 5.863], [9.469, 11.01, 7.871], [6.97, 12.498, 7.598], [6.023, 5.601, 12.609], [6.928, 9.023, 10.417], [6.311, 1.151, 10.617], [8.276, 11.479, 11.17], [0.856, 0.57, 8.895], [3.869, 12.115, 10.929], [5.715, 2.659, 6.965], [3.899, 3.652, 9.07], [5.465, 11.129, 5.546], [10.646, 10.297, 5.381], [7.292, 12.138, 3.487], [10.61, 4.589, 7.056], [14.125, 13.044, 11.417], [12.418, 10.319, 9.198], [6.176, 12.979, 12.405], [8.259, 1.804, 8.65], [5.244, 6.138, 9.835], [6.201, 11.329, 0.946]], "Se": [[0.436, 13.358, 1.749], [9.967, 13.627, 2.598], [0.596, 4.218, 6.744], [11.765, 12.769, 10.186], [13.513, 11.476, 6.976], [11.289, 10.541, 2.11], [2.215, 10.648, 13.983], [12.065, 3.333, 8.829], [9.667, 4.019, 11.673], [13.201, 8.129, 0.605], [5.083, 8.593, 13.08], [3.104, 7.671, 10.408], [12.502, 5.089, 3.845], [6.897, 5.053, 6.474], [1.938, 6.671, 0.056], [13.964, 3.285, 1.12], [6.189, 0.9, 1.816], [13.288, 5.13, 12.01], [7.82, 1.661, 4.828], [12.589, 11.923, 13.353], [9.047, 11.112, 13.579], [3.652, 9.198, 2.717], [3.789, 3.724, 1.283], [5.676, 6.621, 2.379], [13.693, 7.292, 8.921], [1.892, 6.559, 3.83], [9.054, 7.319, 0.301], [2.345, 9.049, 6.814], [8.971, 5.557, 3.731], [11.39, 8.521, 11.351], [0.653, 10.583, 10.278], [2.101, 12.794, 5.133], [9.446, 0.306, 12.775], [13.161, 1.423, 12.152], [0.265, 10.067, 3.787], [2.447, 3.767, 11.875], [9.677, 3.062, 1.264], [4.407, 0.098, 7.497], [13.706, 1.469, 4.851], [3.077, 0.314, 13.828], [10.484, 0.047, 6.315]]}}, "structure_relaxed_by_dft": {"cubic_cell_side_angstrom": 14.227, "positions_angstrom": {"Ge": [[11.365, 5.289, 10.344], [11.193, 12.846, 4.481], [1.952, 7.343, 8.445], [10.404, 1.826, 10.51], [3.58, 5.141, 13.439], [4.79, 1.929, 0.085], [10.629, 6.554, 2.032], [8.659, 2.304, 13.411], [2.776, 5.282, 7.376], [3.894, 0.567, 9.927], [6.509, 2.938, 3.168], [3.482, 11.516, 1.869], [6.324, 2.929, 12.624], [2.675, 13.871, 2.603], [3.509, 8.654, 0.45], [0.506, 4.687, 4.548], [0.434, 8.409, 5.253], [1.502, 11.991, 8.148], [7.429, 4.972, 1.824], [11.369, 1.372, 2.27], [12.392, 8.157, 2.879]], "In": [[11.984, 7.272, 6.046], [12.602, 14.009, 7.904], [10.373, 2.686, 4.749], [1.105, 2.245, 13.364], [13.869, 12.931, 4.271], [11.882, 0.06, 14.183], [11.028, 9.288, 13.885], [14.039, 10.685, 1.247], [7.172, 8.733, 1.021], [11.838, 4.778, 0.444]], "Sb": [[4.16, 5.968, 5.135], [13.833, 7.615, 11.671], [2.003, 1.137, 6.45], [1.238, 2.49, 3.219], [8.258, 9.676, 3.815], [5.014, 10.715, 9.012], [4.14, 3.119, 4.534], [8.215, 4.737, 8.681], [8.43, 8.442, 7.985], [6.471, 8.651, 5.856], [9.476, 11.063, 7.814], [6.921, 12.617, 7.785], [6.066, 5.706, 12.654], [6.937, 9.117, 10.374], [6.437, 1.079, 10.731], [8.257, 11.516, 11.426], [0.79, 0.598, 9.071], [3.826, 12.227, 11.15], [5.822, 2.702, 6.876], [4.045, 3.658, 9.091], [5.367, 11.306, 5.73], [10.611, 10.359, 5.295], [7.178, 12.345, 3.673], [10.611, 4.558, 7.038], [14.205, 12.91, 11.43], [12.373, 10.303, 9.128], [6.123, 12.977, 12.715], [8.202, 1.764, 8.647], [5.336, 6.209, 9.875], [6.035, 11.496, 1.152]], "Se": [[0.349, 13.399, 1.722], [9.977, 13.55, 2.541], [0.664, 4.277, 6.893], [11.792, 12.67, 10.247], [13.535, 11.642, 6.94], [11.387, 10.303, 2.223], [2.251, 10.674, 14.103], [12.014, 3.311, 8.896], [9.539, 3.898, 11.674], [13.363, 8.073, 0.509], [5.334, 8.665, 13.147], [3.203, 7.745, 10.431], [12.454, 5.025, 4.2], [6.925, 5.121, 6.408], [2.098, 6.799, 0.053], [14.18, 3.566, 1.103], [6.132, 0.948, 1.779], [13.069, 5.101, 12.17], [7.847, 1.682, 4.705], [12.598, 11.772, 13.431], [8.906, 10.838, 13.805], [3.895, 9.256, 2.76], [3.786, 3.794, 1.19], [5.823, 6.737, 2.25], [13.782, 7.205, 9.01], [1.804, 6.597, 3.871], [9.267, 7.22, 0.113], [2.245, 9.121, 6.857], [9.141, 5.562, 3.615], [11.426, 8.595, 11.287], [0.656, 10.566, 10.183], [2.234, 13.084, 5.145], [9.477, 0.184, 12.787], [13.188, 1.308, 12.174], [0.733, 10.353, 3.773], [2.312, 3.975, 11.814], [9.739, 2.958, 1.216], [4.491, 0.138, 7.623], [13.807, 1.449, 5.034], [2.987, 0.416, 13.797], [10.533, 0.162, 6.297]]}}, "run_times": ["melt and quench on a learned NEP in LAMMPS, and an anneal on PET-MAD-S 1.6, 6 runs (98 to 102 atoms): 1,141 to 1,363 s each on 4 vCPUs (AMD EPYC).", "r²SCAN+rVV10 relaxation in VASP, 6 runs (98 to 102 atoms): 619 to 1,819 s each on 16 vCPUs (AMD EPYC).", "r²SCAN response to a field in VASP, 2 runs (98 to 102 atoms): 1,917 to 2,310 s each on 16 vCPUs (AMD EPYC, Intel Xeon).", "r²SCAN+rVV10 force constants in VASP, 2 runs (98 to 102 atoms): 474 to 492 s each on 16 vCPUs (AMD EPYC, Intel Xeon).", "r²SCAN+rVV10 elastic constants in VASP, 6 runs (98 to 102 atoms): 687 to 2,176 s each on 16 vCPUs (AMD EPYC, Intel Xeon).", "HSE06 levels in VASP, 4 runs (98 to 102 atoms): 175 to 213 s each on 16 vCPUs (AMD EPYC, Intel Xeon).", "r²SCAN optical spectrum in VASP, 4 runs (98 to 102 atoms): 397 to 665 s each on 16 vCPUs (AMD EPYC).", "r²SCAN response to a field in VASP, with no result, 2 runs: 85 to 129 s each on 16 vCPUs (AMD EPYC)."]}